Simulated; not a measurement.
{"formula": "ScHfPd3", "space_group": "C2/m", "property": "orbital make-up of the electronic states", "method": {"name": "r²SCAN, with Löwdin's projections of the states", "program": "our DFT code", "known_error": "In our tests on 61 crystals, our DFT code and VASP agreed within 0.05 eV on a centre and 1 point on a share nine times in ten, but another choice of orbitals often changes a share by 10 to 60% of itself, and typically moves a centre by 0.1 eV, or by 0.3 for an early metal's d and 0.7 for a metal's p."}, "notes": ["Our DFT code projects the states on free atoms' orbitals, made orthogonal by Löwdin's method, and our own script averages over energy, so counts and shares are approximate.", "A shell's centre is the mean energy of the middle 80% of its filled states, over all its element's atoms, and its marks are the means around their 10% and 90% points. Its count includes its share of the bonds, so a formally empty shell has one too.", "Energies are from the Fermi level, and states are counted down to −12 eV, or −17 for Sc 3d and Hf 5d. A shell may have gaps between its marks, so its centre is a mean and needn't be a level. Weight in a distant band can pull a mark far out, and the centre too.", "Densities of states are of both spins, and are converged to about 5%, except beside narrow peaks and in dips. Those at the Fermi level are averaged over about 0.1 eV, so beside a steep edge they take in its tail.", "The rest of the states lies in shells that aren't named, such as most elements' outer s, or in no orbital, as between the atoms. Most metals' empty p shells aren't projected on, so their neighbours' counts and shares take in part of that weight.", "The d shell of Sc is wide enough to take in part of the neighbours' states, so its weight in the filled states and at the Fermi level can be too high.", "These states are calculated without spin–orbit coupling, which would split Hf 5d."], "values": {"filled_shells": {"Sc 3d": {"electrons_per_atom": 1.7, "centre_eV": -2.37, "lower_mark_eV": -4.7, "upper_mark_eV": -0.4}, "Hf 5d": {"electrons_per_atom": 2.9, "centre_eV": -2.95, "lower_mark_eV": -5.2, "upper_mark_eV": -0.4}, "Pd 4d": {"electrons_per_atom": 9.2, "centre_eV": -3.57, "lower_mark_eV": -4.9, "upper_mark_eV": -2.1}}, "states_at_the_fermi_level_per_eV_per_atom": 0.44, "mean_states_per_eV_per_atom_in_ranges_from_the_fermi_level": {"−1.5 to 0 eV": 0.47, "−0.3 to 0 eV": 0.46, "0 to 0.3 eV": 0.38, "0 to 1.5 eV": 0.73}, "shares_at_the_fermi_level_percent": {"Hf 5d": 34, "Sc 3d": 19, "Pd 4d": 17, "the rest": 29}, "states_at_the_fermi_level_per_eV_per_atom_of_its_element": {"Sc 3d": 0.43, "Hf 5d": 0.75, "Pd 4d": 0.13}}, "structure": {"cell": {"a": 9.601, "b": 3.913, "c": 9.16, "beta": 92.89}, "sites": [["Sc", "4i", 0.1433, 0, 0.0754], ["Hf", "4i", 0.3551, 0, 0.4206], ["Pd", "4i", 0.0578, 0, 0.3626], ["Pd", "4i", 0.2514, 0, 0.7491], ["Pd", "4i", 0.4424, 0, 0.1408]], "relaxed_in": "r²SCAN", "starting_structure": "a calculated one from the Alexandria database"}, "ground_state": {"method": "r²SCAN", "program": "our DFT code", "energy_above_hull_meV_per_atom": 74, "magnetic_order": "none"}, "notes_on_the_results": {"notes": ["Within 1.5 eV of the Fermi level the density of states, per eV and atom and averaged over about 0.1 eV, is highest (1.04) at the upper end of that range. Within 1.5 eV of the Fermi level it is lowest (0.37) at +0.15 eV."]}, "run_times": {"this_property": ["Our DFT code, r²SCAN single point with density of states (10 atoms, 400 k-points, 2,268-point k-mesh for the density of states): 84 s on 16 vCPUs (Intel Xeon)."]}}